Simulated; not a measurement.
{"subject": "Diffusion of one Au adatom at a B step (with a triangular microfacet) of Mg(0001)", "series": ["Adatoms at a B step (with a triangular microfacet) of Mg(0001), in which the adatom changes", "Au adatoms at a B step (with a triangular microfacet) of metals' close-packed faces, in which the substrate's metal changes"], "substrate": "The cell has Mg₁₀₈ and one adatom, in 9.53 × 22.60 Å at 90°, and is 26.6 Å high. It was cut from the hcp crystal (a = 3.177 Å in r²SCAN+rVV10, and r²SCAN+rVV10's c/a of 1.618), with close-packed rows along x, and its lowest 54 atoms are held. The slab is the vicinal (1 0 -1 8) face, whose straight steps have no kinks and lie only four or five rows apart. The clean slab was relaxed in each semilocal method, also from one random shake, which found nothing lower by over 0.02 eV. No other reconstruction was tried, whatever the real face does.", "method": {"r²SCAN+rVV10": "Plane-wave PAW in the DFT code, with a cutoff of 450 eV (the middle of a smooth one), 4 × 2 k-points shifted off Γ, Gaussian smearing of 0.15 eV extrapolated to zero, and a dipole correction. Sites and saddles were run without spin, unless a test of each found a lower magnetic state. Each site and saddle is converged to 0.03 eV/Å on DFT's own forces, and each saddle's DFT curvature along its path is negative or nearly zero, unless a doubt says otherwise. Forces had an SCF tolerance of 1e-6 eV an atom, which is looser than the default. Each energy had the default, and the program's search for lower electronic states.", "PBEsol": "Converged in the same way at its own lattice constant (-0.0%), with a cutoff of 420 eV. Its points began at r²SCAN+rVV10's, and it had no search of its own for other sites or paths.", "RPBE": "Converged in the same way at its own lattice constant (+1.7%), with a cutoff of 420 eV. Its points began at r²SCAN+rVV10's, and it had no search of its own for other sites or paths.", "search": "The learned potential PET-MAD-S v1.6.0, corrected to this case's 33 r²SCAN+rVV10 points, proposed the structures. From 23 unlike places it found 8 sites and traced 4 paths between sites, and 2 exchanges with one surface atom, of which DFT followed the lowest if it came within about 0.6 eV of the hops. Every energy here is DFT's, but which sites a saddle joins, and the stability of each point in other directions, rest on that corrected potential.", "left_out": "The energies have no zero-point or thermal part, and no spin–orbit coupling. The cell is neutral, and the surface has no defects but those named."}, "known_errors": ["Against 5 measured barriers along steps, r²SCAN+rVV10's median error is 35% (0.27 eV), and against 10 measured Ehrlich–Schwoebel barriers it is 0.15 eV (120% of their mean size), with 0.68 eV the worst. PBEsol's are 39% and 136%, and RPBE's 30% and 98%. Always guessing the median measured value would err by 18% and 0.05 eV (44%), so both miss our marks. It was noticed afterwards that one measured descent probably counts from a trap at the step's brink. Counted so, r²SCAN+rVV10's median error falls to 0.10 eV (85%), which still misses. Real steps have kinks, at which descent can be easier. On flat faces, mostly of metals, r²SCAN+rVV10's barriers have a median error of 26% against 87 measurements, which misses our mark of 20%.", "Against 26 measured adsorption energies of metal atoms, nearly all on metals, r²SCAN+rVV10's median error is 26% (0.53 eV; always guessing the measured median gives 15%), and it binds too strongly in 21. That misses our mark of 10%.", "A harder search from other starts, begun on another potential, was made for 7 random cases of this sort (1 slower one had not ended, and may do worse). It changed none of 27 barriers by over 0.03 eV, and 1 more had a value in only one of the searches. Rearranged structures are only met by chance, and it met one over 0.1 eV below the usual search's lowest in none of those cases.", "In 4 random cases at steps, one more layer with a finer k-mesh and more vacuum changed barriers by a mean of 0.02 eV (4% of their mean size) and at most 0.05 eV, and adsorption energies by a mean of 0.01 eV (1% or less of their mean size) and at most 0.01 eV. It changed one case's Ehrlich–Schwoebel barriers by more, from +0.09 to -0.06 eV by a hop, and from -0.07 to -0.16 by exchange. Wider terraces weren't tried. "], "meanings": "An adsorption energy is from the clean slab and the free atom, and is negative where the atom binds. The terrace's hop runs along the step, between the first and second rows behind the edge's own. A barrier for descending counts from the lowest site at the brink, or from the terrace's if the brink has none. An Ehrlich–Schwoebel barrier is the descent's saddle less that of the terrace's hop. In an exchange the adatom takes the place of an atom of the edge, and pushes it out to the step's foot. Exchange on the terrace and along the foot isn't covered, though on some (100) faces it is the terrace's easier move.", "doubts": ["Some of these results are doubtful; see the notes after them."], "energies_eV": {"barrier for hopping on the terrace": {"r²SCAN+rVV10": 0.048, "PBEsol": 0.032, "RPBE": 0.059}, "barrier for hopping along the step's foot": {"r²SCAN+rVV10": 0.335, "PBEsol": 0.337, "RPBE": 0.287}, "barrier for descending by a hop": {"r²SCAN+rVV10": 0.372, "PBEsol": 0.382, "RPBE": 0.215}, "Ehrlich–Schwoebel barrier, by a hop": {"r²SCAN+rVV10": 0.218, "PBEsol": 0.254, "RPBE": 0.039}, "barrier for descending by exchange": {"r²SCAN+rVV10": 0.019, "PBEsol": 0.007, "RPBE": 0.055}, "Ehrlich–Schwoebel barrier, by exchange": {"r²SCAN+rVV10": -0.135, "PBEsol": -0.122, "RPBE": -0.122}, "energy at the step's foot, from the terrace": {"r²SCAN+rVV10": -0.835, "PBEsol": -0.85, "RPBE": -0.61}, "adsorption energy at the step's foot": {"r²SCAN+rVV10": -4.477, "PBEsol": -4.491, "RPBE": -3.51}, "adsorption energy in the rearranged structure": {"r²SCAN+rVV10": -4.792}}, "agreement_between_methods": ["The barrier for hopping along the step's foot spans 0.050 eV among these 3 methods, or 16% of their mean size.", "The adsorption energy at the step's foot spans 0.981 eV among these 3 methods, or 24% of their mean size.", "Of descent by a hop and descent by exchange, descent by exchange is lower in r²SCAN+rVV10, PBEsol and RPBE.", "They agree on the sign of each energy that more than one of them gives."], "rates_per_second": {"about": "At 25, 100, 250 and 400 °C, for crossing one copy of that saddle from the site that its barrier counts from, by transition-state theory with no tunnelling or recrossing. Every method takes r²SCAN+rVV10's prefactors, which treat the adatom alone, on a held slab, as a quantum harmonic oscillator. The prefactors haven't been checked against measurements, and an error of 0.1 eV in a barrier changes a rate 49-fold at 25 °C and 5.6-fold at 400 °C.", "hopping on the terrace": {"prefactor": "1.5e12, 1.5e12, 1.5e12, 1.5e12 (from vibrations of 1.8, 1.8 and 2.6 THz at the site, and 2.3 and 2.6 THz across the saddle)", "note": "The barrier is under 3 kT from 25 °C in r²SCAN+rVV10, PBEsol and RPBE. The motion is then no longer by separate hops, and the rate is only a scale.", "r²SCAN+rVV10": "2.3e11, 3.3e11, 5.1e11, 6.4e11", "PBEsol": "4.2e11, 5.4e11, 7.2e11, 8.5e11", "RPBE": "1.5e11, 2.4e11, 4.0e11, 5.3e11", "fastest_over_slowest": "2.9, 2.3, 1.8, 1.6"}, "hopping along the step's foot": {"prefactor": "1.4e12, 1.4e12, 1.4e12, 1.4e12 (from vibrations of 1.6, 2.2 and 2.5 THz at the site, and 2.3 and 2.8 THz across the saddle)", "r²SCAN+rVV10": "3.1e6, 4.2e7, 8.4e8, 4.4e9", "PBEsol": "2.8e6, 4.0e7, 8.0e8, 4.2e9", "RPBE": "2.0e7, 1.9e8, 2.4e9, 1.0e10", "fastest_over_slowest": "7, 4.7, 3, 2.4"}, "descending by a hop": {"prefactor": "1.6e12, 1.6e12, 1.6e12, 1.6e12 (from vibrations of 1.8, 1.9 and 2.6 THz at the site, and 2.1 and 2.7 THz across the saddle)", "r²SCAN+rVV10": "8.3e5, 1.5e7, 4.2e8, 2.6e9", "PBEsol": "5.7e5, 1.1e7, 3.4e8, 2.2e9", "RPBE": "3.8e8, 2.0e9, 1.4e10, 4.0e10", "fastest_over_slowest": "6.7e2, 1.8e2, 41, 18"}, "descending by exchange": {"prefactor": "1.5e12, 1.5e12, 1.5e12, 1.5e12 (assumed to be that for hopping on the terrace, so these rates may be tenfold off or more)", "note": "The barrier is under 3 kT from 25 °C in r²SCAN+rVV10, PBEsol and RPBE. The motion is then no longer by separate hops, and the rate is only a scale.", "r²SCAN+rVV10": "7.0e11, 8.2e11, 9.7e11, 1.1e12", "PBEsol": "1.1e12, 1.2e12, 1.3e12, 1.3e12", "RPBE": "1.7e11, 2.7e11, 4.3e11, 5.7e11", "fastest_over_slowest": "6.5, 4.4, 2.9, 2.3"}}, "sites_and_saddles_in_r²SCAN+rVV10": {"terrace site": {"nearest_neighbours_A": "2 Mg at 2.58, 1 Mg at 2.59", "distance_beyond_the_edge's_row_A": -4.49, "height_over_the_edge's_row_A": 1.72, "most_displaced_atom_of_the_slab": "Mg, by 0.16 Å", "adatom's_Hirshfeld_moment_muB": 0.0, "change_in_the_work_function_eV": 0.03, "atoms_around_the_adatom_A": "Au 0.00 0.00 0.00; Mg -1.68 -0.57 -1.88; Mg 1.68 -0.57 -1.88; Mg 0.00 2.29 -1.19; Mg 0.00 -3.21 -2.43; Mg 3.18 2.17 -1.18; Mg -3.19 2.17 -1.18"}, "saddle on the terrace": {"energy_over_the_terrace_site_eV": 0.048, "nearest_neighbours_A": "1 Mg at 2.53, 1 Mg at 2.54, 1 Mg at 2.71", "distance_beyond_the_edge's_row_A": -3.85, "height_over_the_edge's_row_A": 1.65, "most_displaced_atom_of_the_slab": "Mg, by 0.29 Å", "adatom's_Hirshfeld_moment_muB": 0.0, "change_in_the_work_function_eV": 0.04, "adatom's_rough_share_of_the_motion_along_the_path": 0.64, "atoms_around_the_adatom_A": "Au 0.00 0.00 0.00; Mg -0.56 -1.32 -2.09; Mg 1.28 1.73 -1.35; Mg -1.96 1.46 -1.16; Mg 2.61 -1.14 -1.77; Mg -0.42 4.23 -0.71; Mg -3.71 -1.18 -1.90"}, "site at the brink": {"energy_over_the_terrace_site_eV": -0.106, "nearest_neighbours_A": "2 Mg at 2.57, 1 Mg at 2.61", "distance_beyond_the_edge's_row_A": -0.76, "height_over_the_edge's_row_A": 1.68, "most_displaced_atom_of_the_slab": "Mg, by 0.17 Å", "adatom's_Hirshfeld_moment_muB": 0.0, "change_in_the_work_function_eV": 0.05, "atoms_around_the_adatom_A": "Au 0.00 0.00 0.00; Mg 1.69 1.25 -1.47; Mg -1.69 1.25 -1.47; Mg 0.00 -1.57 -2.08; Mg 3.18 -1.51 -2.00; Mg -3.19 -1.51 -2.00"}, "saddle of the descent by a hop": {"energy_over_the_terrace_site_eV": 0.266, "nearest_neighbours_A": "2 Mg at 2.54", "distance_beyond_the_edge's_row_A": 0.95, "height_over_the_edge's_row_A": 1.67, "most_displaced_atom_of_the_slab": "Mg, by 0.09 Å", "adatom's_Hirshfeld_moment_muB": 0.0, "change_in_the_work_function_eV": 0.09, "adatom's_rough_share_of_the_motion_along_the_path": 0.95, "atoms_around_the_adatom_A": "Au 0.00 0.00 0.00; Mg 1.67 -0.53 -1.84; Mg -1.67 -0.53 -1.84; Mg 0.00 -3.21 -2.42; Mg 0.00 1.01 -4.09; Mg 3.18 -3.20 -2.39; Mg -3.18 -3.20 -2.39; Mg 4.76 -0.56 -1.87"}, "saddle of the descent by exchange": {"energy_over_the_terrace_site_eV": -0.087, "nearest_neighbours_A": "1 Mg at 2.53, 1 Mg at 2.57, 1 Mg at 2.63", "distance_beyond_the_edge's_row_A": -0.9, "height_over_the_edge's_row_A": 1.56, "most_displaced_atom_of_the_slab": "Mg, by 0.44 Å", "adatom's_Hirshfeld_moment_muB": 0.0, "change_in_the_work_function_eV": 0.06, "adatom's_rough_share_of_the_motion_along_the_path": 0.46, "atoms_around_the_adatom_A": "Au 0.00 0.00 0.00; Mg -1.41 1.62 -1.34; Mg 0.44 -1.53 -2.02; Mg 1.93 1.24 -1.27; Mg -2.72 -1.33 -1.75; Mg 3.60 -1.42 -1.86"}, "site at the step's foot": {"energy_over_the_terrace_site_eV": -0.835, "nearest_neighbours_A": "1 Mg at 2.55, 2 Mg at 2.72, 2 Mg at 2.75", "distance_beyond_the_edge's_row_A": 2.23, "height_over_the_edge's_row_A": -0.62, "most_displaced_atom_of_the_slab": "Mg, by 0.31 Å", "adatom's_Hirshfeld_moment_muB": 0.0, "change_in_the_work_function_eV": 0.06, "atoms_around_the_adatom_A": "Au 0.00 0.00 0.00; Mg 0.00 -0.89 -2.39; Mg -1.58 -2.22 0.14; Mg 1.57 -2.22 0.14; Mg 1.58 1.81 -1.35; Mg -1.58 1.81 -1.35; Mg -3.18 -0.79 -2.13; Mg 3.18 -0.79 -2.13"}, "saddle along the step's foot": {"energy_over_the_terrace_site_eV": -0.5, "nearest_neighbours_A": "1 Mg at 2.57, 1 Mg at 2.62, 2 Mg at 2.64", "distance_beyond_the_edge's_row_A": 2.08, "height_over_the_edge's_row_A": -0.7, "most_displaced_atom_of_the_slab": "Mg, by 0.42 Å", "adatom's_Hirshfeld_moment_muB": 0.0, "change_in_the_work_function_eV": 0.04, "adatom's_rough_share_of_the_motion_along_the_path": 0.67, "atoms_around_the_adatom_A": "Au 0.00 0.00 0.00; Mg 0.00 -2.53 0.45; Mg 0.00 2.17 -1.46; Mg -1.60 -0.66 -2.00; Mg 1.60 -0.66 -2.00; Mg 3.15 -2.19 0.24; Mg -3.15 -2.19 0.24; Mg -3.16 1.99 -1.29; Mg 3.16 1.99 -1.29"}, "rearranged structure": {"energy_over_the_terrace_site_eV": -1.149, "nearest_neighbours_A": "1 Mg at 2.60, 1 Mg at 2.65, 2 Mg at 2.79, 2 Mg at 2.84, 2 Mg at 2.99", "distance_beyond_the_edge's_row_A": -0.42, "height_over_the_edge's_row_A": -0.41, "most_displaced_atom_of_the_slab": "Mg, by 2.17 Å, with its neighbours 1 Au at 2.60, 1 Mg at 2.99, 1 Mg at 3.12, 1 Mg at 3.13 Å", "adatom's_Hirshfeld_moment_muB": 0.0, "change_in_the_work_function_eV": -0.07, "atoms_around_the_adatom_A": "Au 0.00 0.00 0.00; Mg 0.00 2.45 0.86; Mg 0.00 -0.88 -2.50; Mg 1.55 -2.32 -0.06; Mg -1.55 -2.32 -0.06; Mg 2.77 0.36 0.52; Mg -2.77 0.36 0.51; Mg 1.54 1.83 -1.78; Mg -1.54 1.84 -1.78; Mg 3.17 -0.85 -2.41; Mg -3.18 -0.85 -2.41"}}, "clean_surface": {"work_function_eV": {"r²SCAN+rVV10": 3.8, "PBEsol": 3.73, "RPBE": 3.61}}, "free_atom": {"moment_muB": {"r²SCAN+rVV10": 1.0, "PBEsol": 1.0, "RPBE": 1.0}}, "notes_on_the_results": {"doubts": ["The search met a structure in which the atom has gone beneath the surface, or displaced or reacted with its atoms, and which is 0.31 eV lower in r²SCAN+rVV10. So any barriers are those of a metastable adatom. In r²SCAN+rVV10 that structure is the exchange's end."]}, "run_times": ["r²SCAN+rVV10 relaxation of a bulk metal in the DFT code (2 atoms): 15 s on 8 vCPUs (AMD EPYC).", "r²SCAN+rVV10 relaxation of a clean slab (108 atoms): 522 s on 16 vCPUs (AMD EPYC).", "search for sites and paths on the learned potential PET-MAD-S v1.6.0 (109 atoms): 247 s on 8 vCPUs (AMD EPYC).", "r²SCAN+rVV10 single points that steer the search in the DFT code, 5 runs (109 atoms): 13 to 21 s each on one H100.", "search for sites and paths on the learned potential PET-MAD-S v1.6.0, corrected to the DFT points so far, 4 runs (109 atoms): 230 to 692 s each on 8 vCPUs (AMD EPYC, Intel Xeon).", "r²SCAN+rVV10 points that settle a minimum, and its search for lower states, in the DFT code, 6 runs (109 atoms): 32 to 43 s each on one H100.", "r²SCAN+rVV10 points that settle a saddle, and its search for lower states, in the DFT code, 5 runs (109 atoms): 36 to 60 s each on one H100.", "r²SCAN+rVV10 single point of a clean slab, with the search for lower states, in the DFT code (108 atoms): 567 s on 16 vCPUs (Intel Xeon).", "r²SCAN+rVV10 states of a free atom in the DFT code (1 atoms): 21 s on 8 vCPUs (AMD EPYC).", "r²SCAN+rVV10 single points for the adatom's vibrations in the DFT code, 6 runs (109 atoms): 23 to 31 s each on one H100.", "PBEsol relaxation of a bulk metal in the DFT code (2 atoms): 7 s on 8 vCPUs (AMD EPYC).", "PBEsol relaxation of a clean slab, 2 runs (108 atoms): 67 to 362 s each on 16 vCPUs (AMD EPYC 9755, Intel Xeon Platinum 8488C).", "PBEsol single point of a clean slab, with the search for lower states, in the DFT code (108 atoms): 469 s on 16 vCPUs (AMD EPYC 9755).", "PBEsol states of a free atom in the DFT code (1 atoms): 10 s on 8 vCPUs (AMD EPYC).", "PBEsol points that settle a minimum, and its search for lower states, in the DFT code, 3 runs (109 atoms): 24 to 49 s each on one H100.", "PBEsol points that settle a saddle, and its search for lower states, in the DFT code, 5 runs (109 atoms): 28 to 52 s each on one H100.", "RPBE relaxation of a bulk metal in the DFT code (2 atoms): 7 s on 8 vCPUs (AMD EPYC).", "RPBE relaxation of a clean slab, 2 runs (108 atoms): 47 to 486 s each on 16 vCPUs (AMD EPYC 9755, Intel Xeon Platinum 8488C).", "RPBE single point of a clean slab, with the search for lower states, in the DFT code (108 atoms): 495 s on 16 vCPUs (AMD EPYC 9755).", "RPBE states of a free atom in the DFT code (1 atoms): 9 s on 8 vCPUs (AMD EPYC).", "RPBE points that settle a minimum, and its search for lower states, in the DFT code, 3 runs (109 atoms): 25 to 32 s each on one H100.", "RPBE points that settle a saddle, and its search for lower states, in the DFT code, 5 runs (109 atoms): 31 to 56 s each on one H100."]}